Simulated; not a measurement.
{"formula": "Sc3Hf4", "space_group": "P6_3/m", "property": "Bader charges", "method": {"name": "r²SCAN, with Bader's analysis of the density", "program": "our DFT code", "known_error": "In our tests on over 100 crystals, our DFT code's and VASP's mean charges of an element differed by 0.01 e in the median, and by about 0.3 e at most, in perchlorates, where our DFT code's match a calculation with all the electrons."}, "notes": ["Sites are numbered by element in the order of the structure's list, and are given only where an element's atoms differ by 0.05 e or more.", "A Bader charge is not an oxidation state: in a salt it's usually smaller, and in an alloy it also counts how the atoms share the space.", "Our own script averages the atoms' charges, and gives any maximum of the density on a bond between two like atoms of a non-metal or metalloid to those atoms.", "Electrons between the atoms, as in an electride, count as an atom's unless the density has a maximum there.", "The values leave out spin–orbit coupling."], "values": {"mean_charges_e": {"Sc": 0.99, "Hf": -0.74}, "charges_of_unlike_sites_e": {"Hf1": -0.29, "Hf2": -0.89}, "mean_basin_volumes_Å3": {"Sc": 15.7, "Hf": 28.7}, "electrons_outside_the_atoms_per_formula_unit": 0.03}, "structure": {"cell": {"a": 8.595, "c": 5.065}, "sites": [["Sc", "6h", 0.0503, 0.2457, 0.25], ["Hf", "2c", "1/3", "2/3", 0.25], ["Hf", "6h", 0.4856, 0.3862, 0.25]], "relaxed_in": "r²SCAN", "starting_structure": "a calculated one from the Alexandria database"}, "ground_state": {"method": "r²SCAN", "program": "our DFT code", "energy_above_hull_meV_per_atom": 15, "magnetic_order": "none"}, "notes_on_the_results": {"notes": ["The density has maxima away from the nuclei, whose 0.03 electrons per formula unit belong to no atom."]}, "run_times": {"this_property": ["Our DFT code, r²SCAN single point with Bader charges (14 atoms, 360 k-points): 80 s on 16 vCPUs (Intel Xeon)."]}}